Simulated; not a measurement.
{"series": "A free film of tetragonal (P4₂/nmc) Hf0.5Zr0.5O2 with (101) faces, 5 layers of cations thick, at its crystal's own lattice, with n × (H2O taken up) on each face of the cell", "what_changes": "the number n", "about": "These values are gathered from the members' own records, and the series may have further members that aren't given here. A pair of members is compared in the methods that have both. The methods disagree on it if two put it in opposite orders, each by more than any stated margin, and it's otherwise too close to tell if one is within that margin. Signs are counted likewise. A percentage is null where the mean size is within the margin. Agreement between methods doesn't show that they're right.", "quantities": [{"quantity": "the mean surface energy of its two faces, against free H2O at 0 K, in J/m²", "methods_and_checks": ["Single points, in VASP unless another code is named, on r²SCAN+rVV10 structures that the learned potential PET-MAD searched, at 0 K with static nuclei. One-shot HSE06 is HSE06's energy and levels on r²SCAN+rVV10's orbitals, without self-consistency. r²SCAN+rVV10's adsorption energies of water, with no vibrations, against 10 heats measured on oxides' powders: 39% off on average (our mark is 25%), and 10 are too large in size; the changes between them are 59% off (mark 50%), and 26 of 33 go the right way. This missed our marks. r²SCAN+rVV10's adsorption energies of water and ammonia, with no vibrations, against 6 from thermal desorption off single faces of TiO2 and MgO: 24% off on average (our mark is 25%), and 5 are too large in size; the changes between them are 40% off (mark 50%), and 6 of 6 go the right way. This met our marks. r²SCAN+rVV10's surface energies with water, against 7 measured on powders: 62% off on average (our mark is 25%), and 0 are too large in size; the changes between them are 92% off (mark 50%), and 13 of 17 go the right way. This missed our marks. A search with twice the effort, from another seed, found a lower form, by over 0.02 J/m², in 3 of 34 films with an ending or moved ions that keep their phase. The largest gain was 0.09 J/m², or 8% of their mean surface energy. The records give the forms so found, but a film with no such start may have missed as much."], "members": [{"member": "n = 1", "note": "The bare film that its change counts from is only metastable, 0.03 J/m² over one that has left the phase, in r²SCAN+rVV10.", "r²SCAN+rVV10": 0.864, "r²SCAN": 0.669, "PBEsol": 0.624, "LDA": 0.724, "one-shot HSE06": 0.606}, {"member": "n = 2", "note": "A film that we count as having left this phase is 0.03 J/m² lower in r²SCAN+rVV10. The bare film that its change counts from is only metastable, 0.03 J/m² over one that has left the phase, in r²SCAN+rVV10.", "r²SCAN+rVV10": 0.429, "r²SCAN": 0.264, "PBEsol": 0.277, "LDA": 0.301, "one-shot HSE06": 0.272}, {"member": "n = 3", "note": "A film that we count as having left this phase is 0.09 J/m² lower in r²SCAN+rVV10. The bare film that its change counts from is only metastable, 0.03 J/m² over one that has left the phase, in r²SCAN+rVV10.", "r²SCAN+rVV10": 0.037, "r²SCAN": -0.07, "PBEsol": -0.067, "LDA": -0.202, "one-shot HSE06": -0.005}, {"member": "n = 4", "note": "A film that we count as having left this phase is 0.07 J/m² lower in r²SCAN+rVV10. The bare film that its change counts from is only metastable, 0.03 J/m² over one that has left the phase, in r²SCAN+rVV10.", "r²SCAN+rVV10": -0.289, "r²SCAN": -0.322, "PBEsol": -0.34, "LDA": -0.66, "one-shot HSE06": -0.177}, {"member": "n = 5", "note": "A film that we count as having left this phase is 0.05 J/m² lower in r²SCAN+rVV10. The bare film that its change counts from is only metastable, 0.03 J/m² over one that has left the phase, in r²SCAN+rVV10. Some of its molecules are on no cation, and its levels depend on how those are turned, so they aren't compared.", "r²SCAN+rVV10": -0.561, "r²SCAN": -0.561, "PBEsol": -0.614, "LDA": -1.045, "one-shot HSE06": -0.379}, {"member": "n = 6", "note": "The bare film that its change counts from is only metastable, 0.03 J/m² over one that has left the phase, in r²SCAN+rVV10. Some of its molecules are on no cation, and its levels depend on how those are turned, so they aren't compared.", "r²SCAN+rVV10": -0.866, "r²SCAN": -0.82, "PBEsol": -0.914, "LDA": -1.461, "one-shot HSE06": -0.593}], "agreement": {"margin": 0.02, "all methods": {"on_each_member's_sign": {"agree": 5, "disagree": 1}, "on_each_pair's_order": {"agree": 15, "disagree": 0}}, "r²SCAN against r²SCAN+rVV10": {"on_each_member's_sign": {"agree": 5, "disagree": 1}, "on_each_pair's_order": {"agree": 15, "disagree": 0}, "mean_difference": -0.0757, "mean_absolute_difference_as_percent_of_the_mean_size": 17.9, "mean_absolute_difference_in_changes_between_members_as_percent_of_their_mean_size": 14.9}, "PBEsol against r²SCAN+rVV10": {"on_each_member's_sign": {"agree": 5, "disagree": 1}, "on_each_pair's_order": {"agree": 15, "disagree": 0}, "mean_difference": -0.108, "mean_absolute_difference_as_percent_of_the_mean_size": 21.3, "mean_absolute_difference_in_changes_between_members_as_percent_of_their_mean_size": 11.0}, "LDA against r²SCAN+rVV10": {"on_each_member's_sign": {"agree": 5, "disagree": 1}, "on_each_pair's_order": {"agree": 15, "disagree": 0}, "mean_difference": -0.326, "mean_absolute_difference_as_percent_of_the_mean_size": 64.2, "mean_absolute_difference_in_changes_between_members_as_percent_of_their_mean_size": 29.3}, "one-shot HSE06 against r²SCAN+rVV10": {"on_each_member's_sign": {"agree": 5, "disagree": 0, "too_close_to_tell": 1}, "on_each_pair's_order": {"agree": 15, "disagree": 0}, "mean_difference": 0.0183, "mean_absolute_difference_as_percent_of_the_mean_size": 33.6, "mean_absolute_difference_in_changes_between_members_as_percent_of_their_mean_size": 32.0}}}, {"quantity": "the film's energy over the compound's usual crystal, against free H2O at 0 K, in meV per cation", "methods_and_checks": ["Single points, in VASP unless another code is named, on r²SCAN+rVV10 structures that the learned potential PET-MAD searched, at 0 K with static nuclei. One-shot HSE06 is HSE06's energy and levels on r²SCAN+rVV10's orbitals, without self-consistency. r²SCAN+rVV10's adsorption energies of water, with no vibrations, against 10 heats measured on oxides' powders: 39% off on average (our mark is 25%), and 10 are too large in size; the changes between them are 59% off (mark 50%), and 26 of 33 go the right way. This missed our marks. r²SCAN+rVV10's adsorption energies of water and ammonia, with no vibrations, against 6 from thermal desorption off single faces of TiO2 and MgO: 24% off on average (our mark is 25%), and 5 are too large in size; the changes between them are 40% off (mark 50%), and 6 of 6 go the right way. This met our marks. r²SCAN+rVV10's surface energies with water, against 7 measured on powders: 62% off on average (our mark is 25%), and 0 are too large in size; the changes between them are 92% off (mark 50%), and 13 of 17 go the right way. This missed our marks. A search with twice the effort, from another seed, found a lower form, by over 0.02 J/m², in 3 of 34 films with an ending or moved ions that keep their phase. The largest gain was 0.09 J/m², or 8% of their mean surface energy. The records give the forms so found, but a film with no such start may have missed as much."], "members": [{"member": "n = 1", "note": "The bare film that its change counts from is only metastable, 0.03 J/m² over one that has left the phase, in r²SCAN+rVV10.", "r²SCAN+rVV10": 338.1, "r²SCAN": 302.3, "PBEsol": 282.1, "LDA": 288.4, "one-shot HSE06": 296.5}, {"member": "n = 2", "note": "A film that we count as having left this phase is 0.03 J/m² lower in r²SCAN+rVV10. The bare film that its change counts from is only metastable, 0.03 J/m² over one that has left the phase, in r²SCAN+rVV10.", "r²SCAN+rVV10": 215.5, "r²SCAN": 188.5, "PBEsol": 184.7, "LDA": 169.4, "one-shot HSE06": 202.5}, {"member": "n = 3", "note": "A film that we count as having left this phase is 0.09 J/m² lower in r²SCAN+rVV10. The bare film that its change counts from is only metastable, 0.03 J/m² over one that has left the phase, in r²SCAN+rVV10.", "r²SCAN+rVV10": 105.3, "r²SCAN": 94.5, "PBEsol": 87.8, "LDA": 27.7, "one-shot HSE06": 124.6}, {"member": "n = 4", "note": "A film that we count as having left this phase is 0.07 J/m² lower in r²SCAN+rVV10. The bare film that its change counts from is only metastable, 0.03 J/m² over one that has left the phase, in r²SCAN+rVV10.", "r²SCAN+rVV10": 13.6, "r²SCAN": 23.6, "PBEsol": 10.9, "LDA": -101.1, "one-shot HSE06": 76.0}, {"member": "n = 5", "note": "A film that we count as having left this phase is 0.05 J/m² lower in r²SCAN+rVV10. The bare film that its change counts from is only metastable, 0.03 J/m² over one that has left the phase, in r²SCAN+rVV10. Some of its molecules are on no cation, and its levels depend on how those are turned, so they aren't compared.", "r²SCAN+rVV10": -63.1, "r²SCAN": -43.6, "PBEsol": -66.1, "LDA": -209.4, "one-shot HSE06": 19.2}, {"member": "n = 6", "note": "The bare film that its change counts from is only metastable, 0.03 J/m² over one that has left the phase, in r²SCAN+rVV10. Some of its molecules are on no cation, and its levels depend on how those are turned, so they aren't compared.", "r²SCAN+rVV10": -148.8, "r²SCAN": -116.7, "PBEsol": -150.4, "LDA": -326.4, "one-shot HSE06": -40.9}], "agreement": {"margin": 3.0, "all methods": {"on_each_member's_sign": {"agree": 4, "disagree": 2}, "on_each_pair's_order": {"agree": 15, "disagree": 0}}, "r²SCAN against r²SCAN+rVV10": {"on_each_member's_sign": {"agree": 6, "disagree": 0}, "on_each_pair's_order": {"agree": 15, "disagree": 0}, "mean_difference": -2.0, "mean_absolute_difference_as_percent_of_the_mean_size": 15.3, "mean_absolute_difference_in_changes_between_members_as_percent_of_their_mean_size": 14.9}, "PBEsol against r²SCAN+rVV10": {"on_each_member's_sign": {"agree": 6, "disagree": 0}, "on_each_pair's_order": {"agree": 15, "disagree": 0}, "mean_difference": -18.6, "mean_absolute_difference_as_percent_of_the_mean_size": 12.6, "mean_absolute_difference_in_changes_between_members_as_percent_of_their_mean_size": 11.0}, "LDA against r²SCAN+rVV10": {"on_each_member's_sign": {"agree": 5, "disagree": 1}, "on_each_pair's_order": {"agree": 15, "disagree": 0}, "mean_difference": -102.0, "mean_absolute_difference_as_percent_of_the_mean_size": 69.2, "mean_absolute_difference_in_changes_between_members_as_percent_of_their_mean_size": 29.3}, "one-shot HSE06 against r²SCAN+rVV10": {"on_each_member's_sign": {"agree": 5, "disagree": 1}, "on_each_pair's_order": {"agree": 15, "disagree": 0}, "mean_difference": 36.2, "mean_absolute_difference_as_percent_of_the_mean_size": 36.9, "mean_absolute_difference_in_changes_between_members_as_percent_of_their_mean_size": 32.0}}}, {"quantity": "the film's gap, in eV", "methods_and_checks": ["Single points, in VASP unless another code is named, on r²SCAN+rVV10 structures that the learned potential PET-MAD searched, at 0 K with static nuclei. One-shot HSE06 is HSE06's energy and levels on r²SCAN+rVV10's orbitals, without self-consistency. The crystals' ionisation energies in HSE06, one-shot or self-consistent, against 9 from photoemission on oxides and GaN: 7% off on average (our mark is 10%), and 3 are too large in size; the changes between them are 71% off (mark 50%), and 24 of 27 go the right way. This missed our marks. A search with twice the effort, from another seed, found a lower form, by over 0.02 J/m², in 3 of 34 films with an ending or moved ions that keep their phase. The largest gain was 0.09 J/m², or 8% of their mean surface energy. The records give the forms so found, but a film with no such start may have missed as much. With hydrogen on the faces, the levels depend on which of several nearly tied arrangements is lowest. In 33 of our first 94 watered films with several forms, those within 0.1 eV of each other differed by over 0.5 eV in the vacuum's step, and by up to 1.9 eV, or 30% of an ionisation energy. One-shot gaps are wider than self-consistent ones by 10% in TiO2, 32% in CeO2, and within 5% of them in our other compounds that had both."], "members": [{"member": "n = 1", "note": "The bare film that its change counts from is only metastable, 0.03 J/m² over one that has left the phase, in r²SCAN+rVV10.", "r²SCAN+rVV10": 4.62, "one-shot HSE06": 5.9}, {"member": "n = 2", "note": "A film that we count as having left this phase is 0.03 J/m² lower in r²SCAN+rVV10. The bare film that its change counts from is only metastable, 0.03 J/m² over one that has left the phase, in r²SCAN+rVV10.", "r²SCAN+rVV10": 4.86, "one-shot HSE06": 6.19}, {"member": "n = 3", "note": "A film that we count as having left this phase is 0.09 J/m² lower in r²SCAN+rVV10. The bare film that its change counts from is only metastable, 0.03 J/m² over one that has left the phase, in r²SCAN+rVV10.", "r²SCAN+rVV10": 4.99, "one-shot HSE06": 6.24}, {"member": "n = 4", "note": "A film that we count as having left this phase is 0.07 J/m² lower in r²SCAN+rVV10. The bare film that its change counts from is only metastable, 0.03 J/m² over one that has left the phase, in r²SCAN+rVV10.", "r²SCAN+rVV10": 4.8, "one-shot HSE06": 5.58}, {"member": "n = 5", "note": "A film that we count as having left this phase is 0.05 J/m² lower in r²SCAN+rVV10. The bare film that its change counts from is only metastable, 0.03 J/m² over one that has left the phase, in r²SCAN+rVV10. Some of its molecules are on no cation, and its levels depend on how those are turned, so they aren't compared."}, {"member": "n = 6", "note": "The bare film that its change counts from is only metastable, 0.03 J/m² over one that has left the phase, in r²SCAN+rVV10. Some of its molecules are on no cation, and its levels depend on how those are turned, so they aren't compared."}], "agreement": {"margin": 0.05, "one-shot HSE06 against r²SCAN+rVV10": {"on_each_member's_sign": {"agree": 4, "disagree": 0}, "on_each_pair's_order": {"agree": 4, "disagree": 1, "too_close_to_tell": 1}, "mean_difference": 1.16, "mean_absolute_difference_as_percent_of_the_mean_size": 24.1, "mean_absolute_difference_in_changes_between_members_as_percent_of_their_mean_size": 143.6}}}, {"quantity": "the crystal's ionisation energy through the film's faces, as their mean, in eV", "methods_and_checks": ["Single points, in VASP unless another code is named, on r²SCAN+rVV10 structures that the learned potential PET-MAD searched, at 0 K with static nuclei. One-shot HSE06 is HSE06's energy and levels on r²SCAN+rVV10's orbitals, without self-consistency. The crystals' ionisation energies in HSE06, one-shot or self-consistent, against 9 from photoemission on oxides and GaN: 7% off on average (our mark is 10%), and 3 are too large in size; the changes between them are 71% off (mark 50%), and 24 of 27 go the right way. This missed our marks. A search with twice the effort, from another seed, found a lower form, by over 0.02 J/m², in 3 of 34 films with an ending or moved ions that keep their phase. The largest gain was 0.09 J/m², or 8% of their mean surface energy. The records give the forms so found, but a film with no such start may have missed as much. With hydrogen on the faces, the levels depend on which of several nearly tied arrangements is lowest. In 33 of our first 94 watered films with several forms, those within 0.1 eV of each other differed by over 0.5 eV in the vacuum's step, and by up to 1.9 eV, or 30% of an ionisation energy. One-shot gaps are wider than self-consistent ones by 10% in TiO2, 32% in CeO2, and within 5% of them in our other compounds that had both."], "members": [{"member": "n = 1", "note": "The bare film that its change counts from is only metastable, 0.03 J/m² over one that has left the phase, in r²SCAN+rVV10.", "r²SCAN+rVV10": 7.23, "one-shot HSE06": 7.93}, {"member": "n = 2", "note": "A film that we count as having left this phase is 0.03 J/m² lower in r²SCAN+rVV10. The bare film that its change counts from is only metastable, 0.03 J/m² over one that has left the phase, in r²SCAN+rVV10.", "r²SCAN+rVV10": 7.08, "one-shot HSE06": 7.78}, {"member": "n = 3", "note": "A film that we count as having left this phase is 0.09 J/m² lower in r²SCAN+rVV10. The bare film that its change counts from is only metastable, 0.03 J/m² over one that has left the phase, in r²SCAN+rVV10.", "r²SCAN+rVV10": 6.48, "one-shot HSE06": 7.18}, {"member": "n = 4", "note": "A film that we count as having left this phase is 0.07 J/m² lower in r²SCAN+rVV10. The bare film that its change counts from is only metastable, 0.03 J/m² over one that has left the phase, in r²SCAN+rVV10.", "r²SCAN+rVV10": 5.78, "one-shot HSE06": 6.49}, {"member": "n = 5", "note": "A film that we count as having left this phase is 0.05 J/m² lower in r²SCAN+rVV10. The bare film that its change counts from is only metastable, 0.03 J/m² over one that has left the phase, in r²SCAN+rVV10. Some of its molecules are on no cation, and its levels depend on how those are turned, so they aren't compared."}, {"member": "n = 6", "note": "The bare film that its change counts from is only metastable, 0.03 J/m² over one that has left the phase, in r²SCAN+rVV10. Some of its molecules are on no cation, and its levels depend on how those are turned, so they aren't compared."}], "agreement": {"margin": 0.05, "one-shot HSE06 against r²SCAN+rVV10": {"on_each_member's_sign": {"agree": 4, "disagree": 0}, "on_each_pair's_order": {"agree": 6, "disagree": 0}, "mean_difference": 0.702, "mean_absolute_difference_as_percent_of_the_mean_size": 10.6, "mean_absolute_difference_in_changes_between_members_as_percent_of_their_mean_size": 0.6}}}, {"quantity": "the energy of the change from the bare film, against free H2O at 0 K, in eV for each (H2O taken up)", "methods_and_checks": ["Single points, in VASP unless another code is named, on r²SCAN+rVV10 structures that the learned potential PET-MAD searched, at 0 K with static nuclei. One-shot HSE06 is HSE06's energy and levels on r²SCAN+rVV10's orbitals, without self-consistency. r²SCAN+rVV10's adsorption energies of water, with no vibrations, against 10 heats measured on oxides' powders: 39% off on average (our mark is 25%), and 10 are too large in size; the changes between them are 59% off (mark 50%), and 26 of 33 go the right way. This missed our marks. r²SCAN+rVV10's adsorption energies of water and ammonia, with no vibrations, against 6 from thermal desorption off single faces of TiO2 and MgO: 24% off on average (our mark is 25%), and 5 are too large in size; the changes between them are 40% off (mark 50%), and 6 of 6 go the right way. This met our marks. r²SCAN+rVV10's surface energies with water, against 7 measured on powders: 62% off on average (our mark is 25%), and 0 are too large in size; the changes between them are 92% off (mark 50%), and 13 of 17 go the right way. This missed our marks. A search with twice the effort, from another seed, found a lower form, by over 0.02 J/m², in 3 of 34 films with an ending or moved ions that keep their phase. The largest gain was 0.09 J/m², or 8% of their mean surface energy. The records give the forms so found, but a film with no such start may have missed as much."], "members": [{"member": "n = 1", "note": "The bare film that its change counts from is only metastable, 0.03 J/m² over one that has left the phase, in r²SCAN+rVV10.", "r²SCAN+rVV10": -1.81, "r²SCAN": -1.708, "PBEsol": -1.67, "LDA": -2.026, "one-shot HSE06": -1.614}, {"member": "n = 2", "note": "A film that we count as having left this phase is 0.03 J/m² lower in r²SCAN+rVV10. The bare film that its change counts from is only metastable, 0.03 J/m² over one that has left the phase, in r²SCAN+rVV10.", "r²SCAN+rVV10": -1.518, "r²SCAN": -1.423, "PBEsol": -1.322, "LDA": -1.608, "one-shot HSE06": -1.277}, {"member": "n = 3", "note": "A film that we count as having left this phase is 0.09 J/m² lower in r²SCAN+rVV10. The bare film that its change counts from is only metastable, 0.03 J/m² over one that has left the phase, in r²SCAN+rVV10.", "r²SCAN+rVV10": -1.379, "r²SCAN": -1.262, "PBEsol": -1.204, "LDA": -1.544, "one-shot HSE06": -1.111}, {"member": "n = 4", "note": "A film that we count as having left this phase is 0.07 J/m² lower in r²SCAN+rVV10. The bare film that its change counts from is only metastable, 0.03 J/m² over one that has left the phase, in r²SCAN+rVV10.", "r²SCAN+rVV10": -1.264, "r²SCAN": -1.124, "PBEsol": -1.095, "LDA": -1.48, "one-shot HSE06": -0.955}, {"member": "n = 5", "note": "A film that we count as having left this phase is 0.05 J/m² lower in r²SCAN+rVV10. The bare film that its change counts from is only metastable, 0.03 J/m² over one that has left the phase, in r²SCAN+rVV10. Some of its molecules are on no cation, and its levels depend on how those are turned, so they aren't compared.", "r²SCAN+rVV10": -1.164, "r²SCAN": -1.034, "PBEsol": -1.03, "LDA": -1.401, "one-shot HSE06": -0.877}, {"member": "n = 6", "note": "The bare film that its change counts from is only metastable, 0.03 J/m² over one that has left the phase, in r²SCAN+rVV10. Some of its molecules are on no cation, and its levels depend on how those are turned, so they aren't compared.", "r²SCAN+rVV10": -1.113, "r²SCAN": -0.983, "PBEsol": -0.999, "LDA": -1.362, "one-shot HSE06": -0.831}], "agreement": {"margin": 0.03, "all methods": {"on_each_member's_sign": {"agree": 6, "disagree": 0}, "on_each_pair's_order": {"agree": 15, "disagree": 0}}, "r²SCAN against r²SCAN+rVV10": {"on_each_member's_sign": {"agree": 6, "disagree": 0}, "on_each_pair's_order": {"agree": 15, "disagree": 0}, "mean_difference": 0.119, "mean_absolute_difference_as_percent_of_the_mean_size": 8.7, "mean_absolute_difference_in_changes_between_members_as_percent_of_their_mean_size": 6.9}, "PBEsol against r²SCAN+rVV10": {"on_each_member's_sign": {"agree": 6, "disagree": 0}, "on_each_pair's_order": {"agree": 15, "disagree": 0}, "mean_difference": 0.155, "mean_absolute_difference_as_percent_of_the_mean_size": 11.3, "mean_absolute_difference_in_changes_between_members_as_percent_of_their_mean_size": 12.1}, "LDA against r²SCAN+rVV10": {"on_each_member's_sign": {"agree": 6, "disagree": 0}, "on_each_pair's_order": {"agree": 15, "disagree": 0}, "mean_difference": -0.196, "mean_absolute_difference_as_percent_of_the_mean_size": 14.2, "mean_absolute_difference_in_changes_between_members_as_percent_of_their_mean_size": 21.7}, "one-shot HSE06 against r²SCAN+rVV10": {"on_each_member's_sign": {"agree": 6, "disagree": 0}, "on_each_pair's_order": {"agree": 15, "disagree": 0}, "mean_difference": 0.264, "mean_absolute_difference_as_percent_of_the_mean_size": 19.2, "mean_absolute_difference_in_changes_between_members_as_percent_of_their_mean_size": 15.4}}}, {"quantity": "the mean surface stress, in N/m", "methods_and_checks": ["Single points, in VASP unless another code is named, on r²SCAN+rVV10 structures that the learned potential PET-MAD searched, at 0 K with static nuclei. One-shot HSE06 is HSE06's energy and levels on r²SCAN+rVV10's orbitals, without self-consistency. It hasn't been checked against measurements. A search with twice the effort, from another seed, found a lower form, by over 0.02 J/m², in 3 of 34 films with an ending or moved ions that keep their phase. The largest gain was 0.09 J/m², or 8% of their mean surface energy. The records give the forms so found, but a film with no such start may have missed as much."], "members": [{"member": "n = 1", "note": "The bare film that its change counts from is only metastable, 0.03 J/m² over one that has left the phase, in r²SCAN+rVV10.", "r²SCAN+rVV10": 2.69}, {"member": "n = 2", "note": "A film that we count as having left this phase is 0.03 J/m² lower in r²SCAN+rVV10. The bare film that its change counts from is only metastable, 0.03 J/m² over one that has left the phase, in r²SCAN+rVV10.", "r²SCAN+rVV10": 3.19}, {"member": "n = 3", "note": "A film that we count as having left this phase is 0.09 J/m² lower in r²SCAN+rVV10. The bare film that its change counts from is only metastable, 0.03 J/m² over one that has left the phase, in r²SCAN+rVV10.", "r²SCAN+rVV10": 1.22}, {"member": "n = 4", "note": "A film that we count as having left this phase is 0.07 J/m² lower in r²SCAN+rVV10. The bare film that its change counts from is only metastable, 0.03 J/m² over one that has left the phase, in r²SCAN+rVV10.", "r²SCAN+rVV10": -0.24}, {"member": "n = 5", "note": "A film that we count as having left this phase is 0.05 J/m² lower in r²SCAN+rVV10. The bare film that its change counts from is only metastable, 0.03 J/m² over one that has left the phase, in r²SCAN+rVV10. Some of its molecules are on no cation, and its levels depend on how those are turned, so they aren't compared.", "r²SCAN+rVV10": -0.43}, {"member": "n = 6", "note": "The bare film that its change counts from is only metastable, 0.03 J/m² over one that has left the phase, in r²SCAN+rVV10. Some of its molecules are on no cation, and its levels depend on how those are turned, so they aren't compared.", "r²SCAN+rVV10": 0.19}]}]}